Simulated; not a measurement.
{"formula": "Y6PtCu5", "space_group": "Cmmm", "property": "electric field gradients and quadrupole couplings", "method": {"name": "r²SCAN", "program": "dft", "known_error": "In our tests on 74 crystals, 83 quadrupole couplings of various elements lay typically 10% from the measured ones, and within 25% four times in five, though small ones can be far off."}, "notes": ["Spin–orbit coupling is left out, which can move the gradients at and beside Pt. In our tests it moved some heavy elements' by next to nothing, and Bi's in Bi₂Se₃ by over half."], "caution": "Some of these results are doubtful; see the notes after them.", "structure": {"cell": {"a": 4.893, "b": 14.695, "c": 6.954}, "sites": [["Y", "4k", 0, 0, 0.2479], ["Y", "8n", 0, 0.3342, 0.2496], ["Pt", "2b", 0.5, 0, 0], ["Cu", "2c", 0.5, 0, 0.5], ["Cu", "4i", 0, 0.1724, 0], ["Cu", "4j", 0, 0.1637, 0.5]], "relaxed_in": "r²SCAN", "starting_structure": "a calculated one from the Alexandria database"}, "values": {"sites": null}, "ground_state": {"method": "r²SCAN", "program": "dft", "energy_above_hull_meV_per_atom": 30, "magnetic_order": "none"}, "notes_on_the_results": {"notes": ["The gradients are for atoms at rest. Vzz is the tensor's principal value of largest size, in 10²¹ V/m², and η its asymmetry. A site's number counts its element's sites in the structure's order. None is given as a value, since a gradient at Pt didn't settle.", "The gradient at Pt didn't settle, since its Vzz of about +1.19 changes by 0.53 on a coarser mesh of k-points.", "Vzz at other sites: Y1 +2.26, Y2 −1.12 (with η = 0.91, so of unsure sign), Cu1 +1.17, Cu2 +0.36, Cu3 +0.19 (with η = 0.91, so of unsure sign).", "At another element's site that isn't called unsure, a coarser mesh of k-points may change the gradient by up to a quarter, or by 0.04 × 10²¹ V/m² where it is small."]}, "run_times": {"this_property": ["r²SCAN single point with electric field gradients, 2 runs (12 atoms, 800 eV cutoff): 35 s (360 k-points) and 62 s (756 k-points) on 16 vCPUs (AMD EPYC)."]}}